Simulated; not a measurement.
{"series": "Loss of SMe2 from Zn(SMe2)Z2 as a neutral molecule, in the gas", "what_changes": "the ligand Z, which stays", "about": "These values are gathered from the members' own records, and the series may have further members that aren't given here. A pair of members is compared in the methods that have both. The methods disagree on it if two put it in opposite orders, each by more than any stated margin, and it's otherwise too close to tell if one is within that margin. Signs are counted likewise. A percentage is null where the mean size is within the margin. Agreement between methods doesn't show that they're right.", "quantities": [{"quantity": "the reaction's enthalpy at 298 K, in kJ/mol", "methods_and_checks": ["Single points, in Gaussian bases, on PBE0-D3(BJ) structures, with shared vibrational and spin–orbit terms. CCSD(T) is in a triple-zeta basis, with MP2's correction to quadruple zeta. A member may never have been made. The check that follows covers only the members that are marked as within it. On 25 measured binding enthalpies of neutral ligands (mostly CO on transition metals, and amines and ethers on group 13), ωB97M-V is off by a mean of 13 kJ/mol (12%), and misses the marks that were set beforehand."], "members": [{"member": "ZnMe2(SMe2) (Z = Me)", "ωB97M-V": 22.0, "PBE0-D3(BJ)": 24.5, "r²SCAN-D4": 25.6, "ωB97M(2)": 22.4, "CCSD(T)": 24.3}, {"member": "ZnEt2(SMe2) (Z = Et)", "ωB97M-V": 28.9, "PBE0-D3(BJ)": 30.4, "r²SCAN-D4": 31.0, "ωB97M(2)": 28.8, "CCSD(T)": 30.8}, {"member": "ZnCl2(SMe2) (Z = Cl)", "ωB97M-V": 70.7, "PBE0-D3(BJ)": 76.2, "r²SCAN-D4": 78.4, "ωB97M(2)": 72.4, "CCSD(T)": 73.9}, {"member": "Zn(acac)2(SMe2) (Z = acac, acetylacetonato)", "ωB97M-V": 25.8, "PBE0-D3(BJ)": 24.2, "r²SCAN-D4": 27.9, "ωB97M(2)": 24.7, "CCSD(T)": 28.9}], "agreement": {"margin": 4.0, "all methods": {"on_each_member's_sign": {"agree": 4, "disagree": 0}, "on_each_pair's_order": {"agree": 4, "disagree": 0, "too_close_to_tell": 2}}, "PBE0-D3(BJ) against ωB97M-V": {"on_each_member's_sign": {"agree": 4, "disagree": 0}, "on_each_pair's_order": {"agree": 4, "disagree": 0, "too_close_to_tell": 2}, "mean_difference": 1.97, "mean_absolute_difference_as_percent_of_the_mean_size": 7.5, "mean_absolute_difference_in_changes_between_members_as_percent_of_their_mean_size": 14.9}, "r²SCAN-D4 against ωB97M-V": {"on_each_member's_sign": {"agree": 4, "disagree": 0}, "on_each_pair's_order": {"agree": 4, "disagree": 0, "too_close_to_tell": 2}, "mean_difference": 3.88, "mean_absolute_difference_as_percent_of_the_mean_size": 10.5, "mean_absolute_difference_in_changes_between_members_as_percent_of_their_mean_size": 12.3}, "ωB97M(2) against ωB97M-V": {"on_each_member's_sign": {"agree": 4, "disagree": 0}, "on_each_pair's_order": {"agree": 4, "disagree": 0, "too_close_to_tell": 2}, "mean_difference": 0.225, "mean_absolute_difference_as_percent_of_the_mean_size": 2.2, "mean_absolute_difference_in_changes_between_members_as_percent_of_their_mean_size": 6.0}, "CCSD(T) against ωB97M-V": {"on_each_member's_sign": {"agree": 4, "disagree": 0}, "on_each_pair's_order": {"agree": 4, "disagree": 0, "too_close_to_tell": 2}, "mean_difference": 2.63, "mean_absolute_difference_as_percent_of_the_mean_size": 7.1, "mean_absolute_difference_in_changes_between_members_as_percent_of_their_mean_size": 3.2}}}, {"quantity": "the length of the bond that breaks, in Å", "methods_and_checks": ["Relaxed in PBE0-D3(BJ), in the DFT code. On 33 measured gas-phase bond lengths, PBE0-D3(BJ) is off by a mean of 0.009 Å (0.5%), and passes the marks that were set beforehand."], "members": [{"member": "ZnMe2(SMe2) (Z = Me)", "PBE0-D3(BJ)": 2.801}, {"member": "ZnEt2(SMe2) (Z = Et)", "PBE0-D3(BJ)": 2.822}, {"member": "ZnCl2(SMe2) (Z = Cl)", "PBE0-D3(BJ)": 2.427}, {"member": "Zn(acac)2(SMe2) (Z = acac, acetylacetonato)", "PBE0-D3(BJ)": 2.531}]}]}